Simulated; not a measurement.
{"formula": "ScHfAg6", "space_group": "Pmm2", "property": "plasma frequency and Fermi velocity", "method": {"name": "r²SCAN", "program": "The DFT code and BoltzTraP2 26.3.1", "known_error": "In our tests on 28 metals, its plasma frequencies missed the measured ones by 13% in the median and were mostly too high, most of all in the magnets Fe and FeSn, at 1.7 and 2.6 times the measured."}, "notes": ["BoltzTraP2 interpolated the bands from 1600 irreducible k-points. The sums over the Fermi surface are at 300 K, without spin–orbit coupling. The plasma frequency is Drude's, unscreened. All electrons are taken to have one mean free path λ, which isn't calculated. Correlations that make electrons heavier are left out."], "structure": {"cell": {"a": 4.844, "b": 5.94, "c": 5.006}, "sites": [["Sc", "1a", 0, 0, 0], ["Hf", "1d", 0.5, 0.5, 0.3063], ["Ag", "1b", 0, 0.5, 0.9871], ["Ag", "1c", 0.5, 0, 0.3212], ["Ag", "2g", 0, 0.2547, 0.4908], ["Ag", "2h", 0.5, 0.2486, 0.8132]], "relaxed_in": "r²SCAN", "starting_structure": "a calculated one from the Open Quantum Materials Database"}, "values": {"plasma_frequency_eV": 3.94, "rms_fermi_velocity_1e5_m_per_s": 4.86, "resistivity_times_mean_free_path_1e-16_ohm_m2": 16.7, "lowest_plasma_frequency_eV": 3.49, "highest_plasma_frequency_eV": 4.61, "resistivity_times_mean_free_path_along_best_axis_1e-16_ohm_m2": 12.5, "resistivity_times_mean_free_path_along_worst_axis_1e-16_ohm_m2": 21.0}, "ground_state": {"method": "r²SCAN", "program": "dft", "energy_above_hull_meV_per_atom": 49, "magnetic_order": "none"}, "notes_on_the_results": {"notes": ["The plasma frequency is 4.61 eV along b, 3.61 along c and 3.49 along a, with a root mean square of 3.94. On their own k-mesh, these sums have 0.45 states per eV and atom at the Fermi level.", "The resistivity times λ is 12.5 × 10⁻¹⁶ Ω m² along b, 19.0 along c and 21.0 along a, with a harmonic mean of 16.7."]}, "run_times": {"this_property": ["r²SCAN single point with band energies (8 atoms, 300 k-points, bands at 96 k-points): 31 s on 4 vCPUs (AMD EPYC).", "r²SCAN single point with band energies, 7 runs (8 atoms, 300 k-points): from 17 s (bands at 250 k-points) to 28 s (bands at 800 k-points) on 16 vCPUs (AMD EPYC), summing to 2.8 min.", "BoltzTraP2, band interpolation and Boltzmann transport, 4 runs (8 atoms): from 7 s (5 bands, 96 irreducible k-points) to 16 s (6 bands, 1,600 irreducible k-points) on 4 vCPUs, summing to 38 s.", "Together these used 49 vCPU-minutes."]}}